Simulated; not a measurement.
{"formula": "MgPtIn", "space_group": "P-62m", "property": "Bader charges", "method": {"name": "r²SCAN, with Bader's analysis of the density", "program": "our DFT code", "known_error": "In our tests on over 100 crystals, our DFT code's and VASP's mean charges of an element differed by 0.01 e in the median, and by about 0.3 e at most, in perchlorates, where our DFT code's match a calculation with all the electrons."}, "notes": ["Sites are numbered by element in the order of the structure's list, and are given only where an element's atoms differ by 0.05 e or more.", "A Bader charge is not an oxidation state: in a salt it's usually smaller, and in an alloy it also counts how the atoms share the space.", "Our own script averages the atoms' charges, and gives any maximum of the density on a bond between two like atoms of a non-metal or metalloid to those atoms.", "Electrons between the atoms, as in an electride, count as an atom's unless the density has a maximum there.", "The values leave out spin–orbit coupling."], "caution": "The crystal's structure or ground state is in some doubt; see the notes after the results.", "structure": {"cell": {"a": 7.465, "c": 3.548}, "sites": [["Mg", "3f", 0.3916, 0, 0], ["Pt", "1a", 0, 0, 0], ["Pt", "2d", "1/3", "2/3", 0.5], ["In", "3g", 0.7226, 0, 0.5]], "relaxed_in": "r²SCAN", "starting_structure": "a calculated one from the Alexandria database"}, "values": {"mean_charges_e": {"Mg": 1.61, "Pt": -1.9, "In": 0.3}, "charges_of_unlike_sites_e": {"Pt1": -1.78, "Pt2": -1.96}, "mean_basin_volumes_Å3": {"Mg": 6.3, "Pt": 30.2, "In": 20.6}}, "ground_state": {"method": "r²SCAN", "program": "our DFT code", "energy_above_hull_meV_per_atom": 42, "magnetic_order": "none"}, "notes_on_the_results": {"notes": ["The remaining notes are on the crystal's structure and ground state.", "Another structure of this formula, one from Alexandria in space group F-43m, lies 29 meV per atom below the crystal."]}, "run_times": {"this_property": ["Our DFT code, r²SCAN single point with Bader charges (9 atoms, 686 k-points): 42 s on 4 vCPUs (Intel Xeon)."]}}